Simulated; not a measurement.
{"formula": "YMn2AsN", "space_group": "Cmcm", "property": "magnetocrystalline anisotropy and orbital moments", "method": {"name": "r²SCAN with spin–orbit coupling, in the projected form, by second variation, summed by tetrahedra, without the spins' canting", "program": "dft", "known_error": "On 20 ferromagnetic metals in our tests, given their measured structures and orders, it had the measured easy direction for 16 and the anisotropy constant within a factor of two for 10, but another order can reverse its sign. r²SCAN has no unique form for spins that can tilt. On 60 random magnets with small cells, in the DFT code but with smearing, older PAW data and coarser k-meshes, the spin–orbit part in its multicollinear form, which we trust less, differed from the projected form's by a median of 21%, and had the other sign for 6."}, "notes": ["In the calculated order, spins are opposed in all of the Mn–Mn pairs at 2.82 Å and in none at 2.86 Å. The real crystal's pattern can be another.", "The anisotropy is for 0 K, and includes the dipolar energy. We haven't tested the orbital moments against measurements.", "The remaining notes are on the crystal's structure and ground state.", "r²SCAN can give a metal moments that are too large, or that the real one lacks, and can choose the wrong order."], "structure": {"cell": {"a": 3.624, "b": 11.497, "c": 7.22}, "sites": [["Y", "4c", 0, 0.4644, 0.25], ["Mn", "8f", 0, 0.1601, 0.0544], ["As", "4c", 0, 0.7415, 0.25], ["N", "4a", 0, 0, 0]], "relaxed_in": "r²SCAN", "starting_structure": "a calculated one, made by putting other elements into a structure from the Materials Project or the Crystallography Open Database and relaxing it with the learned potential PET-OMat"}, "values": {"anisotropy_constant_MJ_per_m3": 0.15, "anisotropy_energy_meV_per_magnetic_atom": 0.036, "easy_axis": "a", "hard_axis": "c", "direction_is_clear_of_the_k_point_error": true, "orbital_moments_μB": {"spins along a": {"Mn": 0.011}, "spins along b": {"Mn": 0.02}}}, "ground_state": {"method": "r²SCAN", "program": "dft", "energy_above_hull_meV_per_atom": 41, "magnetic_order": "antiferromagnetic"}, "notes_on_the_results": {"notes": ["Spin–orbit coupling is added to the collinear state by second variation. In r²SCAN the spin moments within atomic spheres are Mn ±2.90 μB.", "The easiest direction is a. Spins along b cost 0.0357 meV per magnetic atom more, and along c, the hardest, 0.1844. The barrier between the first two is K = 0.152 MJ/m³, to within about 0.020 from the k-points and how they are summed.", "In meV per magnetic atom, the energy along b less that along a is made of +0.0125 from spin–orbit coupling in second variation with smearing, −0.0040 from removing the smearing and +0.0272 from the dipolar fields between the atoms (without a sample's shape). Half the change in each element's spin–orbit energy is Y −0.0049, Mn +0.0210, As −0.0100, N +0.0047. That splits what two elements cause together equally between them, and would add up to the first part if second order were exact.", "Orbital moments are means over a site's atoms, projected on orthogonalised (Löwdin) atomic orbitals, in second variation, and positive where parallel to the atom's spin.", "The dipolar part is summed over the spin density of the run without spin–orbit coupling. It leaves out each atom's field on itself, taking an atom to be all the points that lie nearest to it. With touching spheres as the atoms, it would be +0.0424 meV per magnetic atom, in place of +0.0272.", "In its projected form, r²SCAN sees the spin density only along the direction that is being tested, so a tilt of the spins away from that direction has no exchange field. Symmetry lets the spins cant when they lie along some of these directions. The projected form leaves out the energy of that canting, which can exceed the whole anisotropy, and reverse its sign.", "The finest k-mesh has 1,296 points. The directions' energies are summed on it by tetrahedra, which have no smearing but converge more slowly with the k-mesh. The density, the spin and orbital moments and the elements' shares have a Gaussian smearing of 0.1 eV. The PAW data and the cutoff, of 561 eV, are the defaults of the DFT code."]}, "run_times": {"this_property": ["r²SCAN single point (20 atoms, 162 k-points, spin-polarised): 91 s on 8 vCPUs (Intel Xeon).", "NumPy and SciPy, dipolar sum over the spin density: 16 s on 8 vCPUs (Intel Xeon).", "r²SCAN single point with force-theorem magnetic anisotropy, continued from the converged state (20 atoms, 162 k-points, 1,296-point k-mesh for the non-self-consistent bands, spin-polarised): 14 min on 8 vCPUs (Intel Xeon).", "Together these used 2.1 vCPU-hours."]}}